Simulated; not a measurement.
{"formula": "Cu2SiTe2Se", "space_group": "Cmc2_1", "property": "elastic stiffness", "method": {"name": "r²SCAN, from the stresses under strains of about 1% with the atoms relaxed, at 0 K", "program": "dft", "known_error": "In our tests of r²SCAN on semiconductors and insulators without moments, the bulk modulus was typically 6% from the measured one (167 crystals), and the shear modulus 4%, mostly too high (57)."}, "notes": ["The constants are the independent ones, in Voigt's notation, with x along a and y in the plane of a and b.", "The first three moduli are a polycrystal's, as Hill's means of Reuss's and Voigt's bounds, and they give the sound speeds and the Debye temperature. The hydrostatic bulk modulus is a single crystal's, in the limit of zero pressure. The minimum conductivity is Cahill's estimate of what vibrations alone would carry in the same solid fully disordered, at high temperature, and isn't the crystal's.", "An elastically stable crystal can still have unstable vibrations.", "The values leave out spin–orbit coupling.", "The remaining notes are on the crystal's structure and ground state.", "r²SCAN puts Cu's and Ag's filled d levels too high, so such a compound's gap is typically 0.6 to 1.1 eV too narrow, and can close."], "structure": {"cell": {"a": 12.328, "b": 7.022, "c": 6.695}, "sites": [["Cu", "8b", 0.1559, 0.1746, 0], ["Si", "4a", 0, 0.3454, 0.4967], ["Te", "8b", 0.1651, 0.1727, 0.3803], ["Se", "4a", 0, 0.34, 0.8654]], "relaxed_in": "r²SCAN", "starting_structure": "a calculated one from the Alexandria database"}, "values": {"bulk_modulus_GPa": 61.4, "shear_modulus_GPa": 28.6, "young_modulus_GPa": 74.2, "poisson_ratio": 0.3, "elastically_stable": true, "elastic_constants_GPa": {"C11": 105, "C12": 46.0, "C13": 33.3, "C22": 103, "C23": 32.1, "C33": 122, "C44": 20.0, "C55": 25.0, "C66": 29.9}, "density_g_per_cm3": 5.61, "hydrostatic_bulk_modulus_GPa": 61.4, "bulk_modulus_bounds_GPa": [61.4, 61.4], "shear_modulus_bounds_GPa": [27.7, 29.5], "universal_anisotropy_index": 0.34, "bulk_over_shear_modulus": 2.15, "young_moduli_along_x_y_z_GPa": [81.1, 80.5, 107], "linear_compressibilities_along_x_y_z_per_TPa": [5.4, 5.64, 5.26], "longitudinal_sound_speed_km_per_s": 4.21, "transverse_sound_speed_km_per_s": 2.26, "mean_sound_speed_km_per_s": 2.52, "debye_temperature_K": 260, "minimum_lattice_thermal_conductivity_W_per_m_K": 0.58}, "ground_state": {"method": "r²SCAN", "program": "dft", "energy_above_hull_meV_per_atom": 65, "magnetic_order": "none"}, "run_times": {"this_property": ["r²SCAN relaxation in a fixed cell for the elastic constants, 7 runs (12 atoms, 180 k-points): from 30 s (2 steps) to 67 s (5 steps) on 16 vCPUs (AMD EPYC), summing to 6.4 min."]}}